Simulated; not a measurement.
{"formula": "LiGdCl4", "space_group": "I4_1/a", "property": "surface energy and band edges", "of": {"face": "(1 0 1)", "termination": "Cl, with Li at 0.53 Å beneath it as cut"}, "method": {"name": "r²SCAN on a slab, with HSE06 for the band edges that are marked so", "program": "dft", "known_error": "Magnets with a gap are untested, and on ten faces of other crystals ionisation energies were on average 0.8 eV too low in r²SCAN and 0.4 eV off in HSE06, and up to 1.7 and 1.1 too low."}, "notes": ["The slab was started in the crystal's magnetic order, and no other was tried at the face.", "The band edges are the crystal's own, and leave out the face's states in the gap.", "The moments are sizes, for each element's outermost atoms, however deep those lie. Each is within a sphere whose radius is about 0.4 of its atom's shortest bond, so a change in that bond at the face changes the value by that alone.", "The cut breaks 4.2 Gd–Cl (2.76 Å) and 4.2 Li–Cl (2.38 Å) bonds per nm², for the two new faces together.", "The slab's atoms weren't shaken in DFT, so any distortion that orders the orbitals at the face may have been missed. In our tests with a U on six faces whose ions have a choice of orbitals, shaking lowered two surface energies, by 12 and 23%.", "The slab is bare and stoichiometric. A learned potential (PET-OMat, with Tb for Gd) chose its cut and starting positions, from which r²SCAN relaxed it, with its middle held. A reconstruction may have been missed.", "The remaining notes are on the crystal's structure and ground state.", "The gap of a halide in r²SCAN is typically 25 to 35% too narrow, by our tests.", "r²SCAN can choose the wrong magnetic order, or give one to a crystal that really has none."], "caution": "The crystal's structure or ground state is in some doubt; see the notes after the results.", "structure": {"origin_choice": 2, "cell": {"a": 6.465, "c": 13.201}, "sites": [["Li", "4a", 0, 0.25, 0.125], ["Gd", "4b", 0, 0.25, 0.625], ["Cl", "16f", 0.1702, 0.0322, 0.7952]], "relaxed_in": "r²SCAN", "starting_structure": "a measured one from the Crystallography Open Database", "slab": {"atoms": 36, "thickness_A": 17.4, "surface_cell": {"a": 6.47, "b": 8.03, "gamma": 113.7}}}, "values": {"surface_energy_J_per_m2": 0.26, "ionisation_energy_eV": 8.14, "electron_affinity_eV": 4.58, "ionisation_energy_hse06_eV": 8.75, "electron_affinity_hse06_eV": 2.95, "gap_at_face_eV": 3.23, "filled_surface_states_above_valence_top_eV": 0.33, "tensile_surface_stress_averaged_over_directions_N_per_m": 0.3, "outer_atoms_move_out_from_slab_middle_A": {"Cl": 0.0}, "moment_within_spheres_of_topmost_atoms_μB": {"Gd": 6.95}, "their_moment_within_spheres_in_the_crystal_μB": {"Gd": 6.97}}, "ground_state": {"method": "r²SCAN", "program": "dft", "energy_above_hull_meV_per_atom": 1, "magnetic_order": "ferromagnetic", "kind_of_order_is_decided_in_this_method": false}, "notes_on_the_results": {"notes": ["Relaxing forms new Li–Cl bonds of 2.53 Å in place of severed ones.", "Another cut of this face gives 0.26 J/m².", "The remaining notes are on the crystal's structure and ground state.", "Learned potentials relaxed some other structures of this formula and put them higher, and DFT didn't calculate them, so one may still be lower.", "The magnetic order is undecided, since the lowest states are too close to rank with confidence."]}, "run_times": {"this_property": ["The learned potential PET-OMat, first guess at the structure, which DFT may not use (12 atoms): 10 s on 4 vCPUs (AMD EPYC).", "The learned potential PET-OMat, screening and relaxations of candidate slabs, 4 runs (at most 96 atoms): from 37 s (1 face) to 6.3 min (12 faces) on 16 vCPUs (AMD EPYC), summing to 12 min.", "r²SCAN relaxation in a fixed cell, 10 runs (spin-polarised, cell with vacuum): from 21 s (24 atoms, 9 k-points, 4 steps) to 82 s (72 atoms, 4 k-points, 6 steps) on 16 vCPUs (AMD EPYC), summing to 8.3 min.", "r²SCAN single point, 14 runs (spin-polarised): from 12 s (24 atoms, 30 k-points) to 64 s (60 atoms, 9 k-points, cell with vacuum) on 16 vCPUs (AMD EPYC), summing to 7.6 min.", "r²SCAN single point, 5 runs (spin-polarised): from 16 s (12 atoms, 4×4×4 k-mesh) to 35 s (24 atoms, 4 k-points, cell with vacuum) on 4 vCPUs (AMD EPYC), summing to 2.3 min.", "r²SCAN single point with band energies, 5 runs (spin-polarised, cell with vacuum): from 60 s (36 atoms, 12 k-points, bands at 20 k-points) to 2.3 min (72 atoms, 6 k-points, bands at 17 k-points) on 16 vCPUs (AMD EPYC), summing to 8.0 min.", "r²SCAN single point with band energies, 2 runs (12 atoms, bands at 1 k-point, spin-polarised): 11 s (16 k-points) and 12 s (32 k-points) on 4 vCPUs (AMD EPYC).", "HSE06 single point with band energies (12 atoms, 16 k-points, bands at 3 k-points, spin-polarised): 19 s on 16 vCPUs (AMD EPYC).", "HSE06 single point, 5 runs (spin-polarised, cell with vacuum): from 45 s (24 atoms, 4 k-points) to 1.9 min (36 atoms, 4 k-points) on 16 vCPUs (AMD EPYC), summing to 6.6 min.", "Together these used 12 vCPU-hours.", "These runs were for 5 cuts of its faces together."]}}